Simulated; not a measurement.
{"formula": "BaAlF5", "space_group": "P2_1", "property": "second-order optical susceptibility", "method": {"name": "r²SCAN perturbation theory to third order, for the electrons at low frequency with the ions held", "program": "The DFT code, with our own scripts for the figures over directions", "known_error": "In our tests on 17 crystals with gaps over 1.5 eV in r²SCAN, a main entry was typically 15% from the one measured with infrared light and at worst 3 times it, in NaNO₂, and small entries were far rougher."}, "notes": ["The response has local fields but no excitons, and keeps r²SCAN's own gap, which is about 8.5 eV on its k-mesh, though a mesh can miss the band edges.", "d is half of χ⁽²⁾, in Voigt's notation with x along a, y along b and z normal to both. Symmetry, and Kleinman's at low frequency, gives the entries that aren't listed, and all change sign in the inverted crystal.", "A powder's d is Kurtz and Perry's root mean square over orientations, which ignores phase matching. The largest d is a size, without its sign.", "Miller's ratio is the powder's d over the cube of the mean linear susceptibility.", "The remaining notes are on the crystal's structure and ground state.", "A real form can lie above another if it is made at high pressure or temperature. DFT can also misrank two forms, as r²SCAN puts rutile above anatase, and hcp Co above bcc.", "The gap of a halide in r²SCAN is typically 25 to 35% too narrow, by our tests."], "structure": {"cell": {"a": 5.257, "b": 9.672, "c": 7.383, "beta": 91.17}, "sites": [["Ba", "2a", 0.0147, 0, 0.387], ["Ba", "2a", 0.4856, 0.3459, 0.1401], ["Al", "2a", 0.017, 0.6308, 0.0758], ["Al", "2a", 0.4745, 0.2356, 0.6311], ["F", "2a", 0.0128, 0.7593, 0.9019], ["F", "2a", 0.0475, 0.5141, 0.2585], ["F", "2a", 0.2, 0.2453, 0.7953], ["F", "2a", 0.2306, 0.5331, 0.9424], ["F", "2a", 0.2496, 0.0497, 0.0307], ["F", "2a", 0.2475, 0.252, 0.448], ["F", "2a", 0.2735, 0.7369, 0.5279], ["F", "2a", 0.2949, 0.7296, 0.1749], ["F", "2a", 0.4407, 0.0555, 0.6376], ["F", "2a", 0.4882, 0.4171, 0.6588]], "relaxed_in": "r²SCAN", "starting_structure": "a measured one from the Crystallography Open Database"}, "values": {"powder_d_pm_per_V": 0.22, "largest_d_with_pump_and_harmonic_polarised_alike_pm_per_V": 0.4, "light_polarised_for_that_d": "along b", "d_pm_per_V": {"d22": 0.4, "d16": -0.18, "d23": 0.15, "d14": 0.03}, "refractive_indices_for_light_polarised": {"along b": 1.483, "at θ = 29° from z and φ = 180° from x": 1.488, "at θ = 61° from z and φ = 0° from x": 1.492}, "miller_ratio_pm_per_V": 0.123}, "ground_state": {"method": "r²SCAN", "program": "dft", "energy_above_hull_meV_per_atom": 9, "magnetic_order": "none"}, "notes_on_the_results": {"notes": ["The remaining notes are on the crystal's structure and ground state.", "The crystal lies 9 meV per atom above another structure of this formula, a measured one (COD 1000129) in space group P2_12_12_1."]}, "run_times": {"this_property": ["r²SCAN DFPT Raman tensors and χ⁽²⁾ with their ground state (28 atoms, 18 k-points, 36-point k-mesh for the density and further k-points of its own for the field's response): 67 s on 16 vCPUs (AMD EPYC)."]}}